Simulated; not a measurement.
{"formula": "BeICl", "space_group": "C2/m", "property": "spin–orbit splittings at the band edges", "method": {"name": "r²SCAN with spin–orbit coupling", "program": "dft", "known_error": "In our tests on 11 semiconductors with no atom heavier than tellurium, r²SCAN's split-off energies were typically 5% under the measured ones (in Carrier and Wei, arXiv:cond-mat/0403409), while its gaps are usually too narrow, and its spin splittings have had only one test against measurement (Sakano et al., arXiv:1205.3005)."}, "notes": ["The bands, and so the gap, were made self-consistent with spin–orbit coupling, with no atom moved.", "The crystal has an inversion, which with time reversal keeps every level twofold, so no band's spins are split.", "Coordinates of k are in the reciprocal axes of the conventional cell.", "The remaining notes are on the crystal's structure and ground state.", "The gap of a halide in r²SCAN+rVV10 is typically 25 to 35% too narrow, by our tests."], "structure": {"cell": {"a": 12.63, "b": 5.668, "c": 5.299, "beta": 114.78}, "sites": [["Be", "4g", 0, 0.2302, 0], ["I", "4i", 0.3726, 0, 0.6492], ["Cl", "4i", 0.0897, 0, 0.8705]], "relaxed_in": "r²SCAN+rVV10", "starting_structure": "a calculated one from the Open Quantum Materials Database"}, "values": {"r²SCAN_gap_without_the_coupling_eV": 5.22, "r²SCAN_gap_with_the_coupling_eV": 5.16, "valence_top_at": "near k = (0.29, 0, −0.33)", "conduction_bottom_at": "near k = (1, 0.25, 0)", "valence_spin_splitting_meV": 0, "valence_spin_splitting_coefficient_α_eV_Å": 0, "conduction_spin_splitting_meV": 0, "conduction_spin_splitting_coefficient_α_eV_Å": 0}, "ground_state": {"method": "r²SCAN+rVV10", "program": "dft", "energy_above_hull_meV_per_atom": 30, "magnetic_order": "none"}, "notes_on_the_results": {"notes": ["Without the coupling, neither edge is a threefold level that lies clear of the other bands, so no split-off energy is given."]}, "run_times": {"this_property": ["r²SCAN single point, 2 runs (6 atoms): 3 s (48 k-points) and 7 s (245 k-points) on 4 vCPUs (Intel Xeon).", "r²SCAN single point with band energies, 3 runs (6 atoms, 48 k-points): from 8 s (bands at 117 k-points) to 18 s (bands at 30 k-points) on 4 vCPUs (Intel Xeon), summing to 44 s.", "r²SCAN+SOC single point with band energies (6 atoms, 48 k-points, with a search for the band edges over many further k-points): 10 s on 16 vCPUs (Intel Xeon).", "Together these used 6.3 vCPU-minutes."]}}